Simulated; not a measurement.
{"formula": "Ba6Co2ON6", "space_group": "R-3", "property": "plasma frequency and Fermi velocity", "method": {"name": "r²SCAN", "program": "The DFT code and BoltzTraP2 26.3.1", "known_error": "In our tests on 28 metals, its plasma frequencies missed the measured ones by 13% in the median and were mostly too high, most of all in the magnets Fe and FeSn, at 1.7 and 2.6 times the measured."}, "notes": ["BoltzTraP2 interpolated the bands from 2756 irreducible k-points. The sums over the Fermi surface are at 300 K, without spin–orbit coupling, averaged over magnetic domains. The plasma frequency is Drude's, unscreened. All electrons are taken to have one mean free path λ, which isn't calculated. Correlations that make electrons heavier are left out.", "These are the figures of the magnetic order that is given, and can change much with that order.", "The remaining notes are on the crystal's structure and ground state.", "r²SCAN can give a metal moments that are too large, or that the real one lacks, and can choose the wrong order."], "caution": "The crystal's structure or ground state is in some doubt; see the notes after the results.", "structure": {"cell": {"a": 7.941, "c": 17.164}, "sites": [["Ba", "18f", 0.0173, 0.4169, 0.7491], ["Co", "6c", 0, 0, 0.248], ["O", "3a", 0, 0, 0], ["N", "18f", 0.0059, 0.219, 0.247]], "relaxed_in": "r²SCAN", "starting_structure": "a calculated one from the Open Quantum Materials Database"}, "values": {"plasma_frequency_eV": 0.78, "rms_fermi_velocity_1e5_m_per_s": 1.26, "resistivity_times_mean_free_path_1e-16_ohm_m2": 111, "lowest_plasma_frequency_eV": 0.45, "highest_plasma_frequency_eV": 0.89, "resistivity_times_mean_free_path_along_best_axis_1e-16_ohm_m2": 86.5, "resistivity_times_mean_free_path_along_worst_axis_1e-16_ohm_m2": 258, "spin_polarisation_of_current_percent": 100}, "ground_state": {"method": "r²SCAN", "program": "dft", "energy_above_hull_meV_per_atom": 35, "magnetic_order": "ferromagnetic", "kind_of_order_is_decided_in_this_method": false}, "notes_on_the_results": {"notes": ["The plasma frequency is 0.89 eV in the ab plane and 0.45 along c, with a root mean square of 0.78.", "The resistivity times λ is 86.5 × 10⁻¹⁶ Ω m² in the ab plane and 258 along c, with a harmonic mean of 111.", "The mean plasma frequency is 0.78 eV for the majority spin and 0.02 eV for the minority spin, which add in squares. In these sums the two spins have 0.30 and 0.00 states per eV and atom. With one relaxation time, the current's spin polarisation is 100%, in favour of the majority spin.", "The remaining notes are on the crystal's structure and ground state.", "The magnetic order is undecided, since the lowest states are too close to rank with confidence.", "A distortion to a lower symmetry strains the crystal by up to 0.5% and shifts atoms by up to 0.03 Å, which is averaged out in the structure that is given.", "The ground state's Fermi level lies about 0.9 eV above a gap of about 0.4 eV, with 2 electrons between them for every 15 atoms.", "Without a U, r²SCAN may turn an insulating nitride with moments into a metal: in our tests HSE06 opened a gap of over 0.3 eV in 12 of 40 such metals."]}, "run_times": {"this_property": ["r²SCAN single point with band energies, 12 runs (15 atoms, 7×7×7 k-mesh, spin-polarised): from 76 s to 2.3 min (both of those: bands at 320 k-points) on 16 vCPUs (AMD EPYC), summing to 20 min.", "BoltzTraP2, band interpolation and Boltzmann transport, 4 runs (15 atoms, 8 bands): from 3 s (128 irreducible k-points) to 30 s (2,756 irreducible k-points) on 4 vCPUs (Intel Xeon), summing to 41 s.", "Together these used 5.3 vCPU-hours."]}}